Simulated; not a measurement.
{"title": "A matched pair for the selective deposition of Ru: Ru(EtCp)₂, with thiophene as the inhibitor, on Cu(111) and on SiOCH", "precursor": "Ru(EtCp)₂ [bis(ethylcyclopentadienyl)ruthenium]", "inhibitor": "thiophene", "co-reactant": "H₂ [hydrogen]", "series": ["Selective deposition: Ru(EtCp)₂ [bis(ethylcyclopentadienyl)ruthenium], after each inhibitor, on two surfaces. The first is bare Cu(111), and the second is methylated amorphous SiO₂ (a model of SiOCH), with 2.8 Si–CH₃ and 1.4 OH per nm²"], "method": "Plane-wave PAW DFT, on periodic slabs. Learned potentials quenched any glass and proposed the poses and paths, and r²SCAN+rVV10 refined the lowest, so it gives the structures, bond lengths and charges. The other functionals' energies are single points on those structures, with hybrids only where the slab has a gap. A lower pose or path may exist, and only a few sorts of first reaction were searched. On a layer those were up to three sorts at what is left of the surface, and one attack on the inhibitor.", "known_errors": "Such calculations failed our test of whether they predict a measured selectivity. A kinetic rule, which we fixed beforehand, turned their energies into a call of growth on one surface, on the other, or with no selectivity. It was right for 22 of 50 published cases (44%), where always saying “no selectivity” is right for 25. Of the 25 selective cases it got 6 and had 3 backwards, and it called 9 of the other 25 selective. Where all the functionals agreed it was right for 19 of 38. On 24 further cases it got 11, as does that same guess. This tests the slabs, the energies and that rule together, and says nothing of any one energy's accuracy. The simpler comparisons of rates that are given here weren't tested themselves, and neither they nor the methods' agreement should be read as a forecast of whether or where a film grows. Each surface is one small, ideal patch, which is taken to stay as it is. A rate is that of the most reactive site that was found, however scarce, so a face with few such sites can seem as reactive as one with many. Steps, grain boundaries, dirt, later reactions, the precursor's decomposition in the gas and the growth of nuclei are left out, so a ratio of first steps' rates isn't a film's selectivity. This method's transition states missed our check against measurements: r²SCAN+rVV10 put 18 of 19, mostly of small molecules on silicon and metals, lower against the gas than experiments do, and was off by 0.38 eV on average (76% of their mean size, or 3.7 decades in a rate at 250 °C), and rev-vdW-DF2 by 0.30 eV (59%). A second check judged r²SCAN+rVV10's mean errors by pass marks that we fixed beforehand. Its measurements are mostly of small molecules, and its desorptions mostly of weakly bound ones, near 200 K. The 55 free-energy barriers to desorption from metals were 22% off, mostly too high, which passes, but is no better than guessing one value for all (rev-vdW-DF2 was 30% off, mostly too low, and misses). Without Au and Ag r²SCAN+rVV10's error is 32%, which would miss. The 31 on bare oxides and graphite were 18% off, which passes (rev-vdW-DF2 was 29% off, and misses). The 20 prefactors of desorption were 1.5 decades off, mostly too high, which only just passes, but is no better than guessing one value for all. The 16 free-energy barriers to a first reaction on metals were 26% off, mostly too low, which misses (rev-vdW-DF2 was 26% off, mostly too low, and misses). The 14 free-energy barriers to a layer's decomposition on metals were 51% off, mostly too high, which misses, and is no better than guessing one value for all (rev-vdW-DF2 was 50% off, and misses). The worst was four times too high, in a perfect layer that left its fragments no free site, and 3 more layers gave no value. The 10 chances that a precursor reacts at a collision were 4.2 decades off, too high in 8, which misses, and is no better than guessing one value for all (rev-vdW-DF2 was 4.0 decades off, too high in 8, and misses). About half of those references are our estimates from the dose that saturates a face, whereas the calculation is for its best site. The 12 chances that H₂ or CH₄ reacts at a collision with a metal were 1.6 decades off, too high in 12, which passes (rev-vdW-DF2 was 1.0 decades off, too high in 10, and passes). The 43 full layers' densities were 27% off, which misses. On metals the outcome was right for 42 of 43 molecules that react on heating, and 18 of 27 that leave whole, which misses. Another 5 of its slowest cases hadn't ended. No rate was checked for a precursor of Mo, Ru or Hf, on a native oxide, or for any precursor on a layer. The SiOCH slab may not be in its lowest form. ", "definitions": "Energies are electronic ones, in eV, with no zero-point term. A binding energy, a top and a reaction energy count from the surface and the molecule apart, and are negative where they lie lower. A reaction's top is its highest saddle, or what stands in for one, and its products may lie higher still. Its barrier is that top above the whole molecule's bound state, as it's given. No barrier was searched between that state and the gas or a path's start, so the desorption barrier is taken as the binding's size. A reaction's values are those of the site where its path was followed, and its product may lie lower at another. A table of the fastest reaction's rates takes each method's own fastest at each temperature. But on a layer each reaction's way in from the gas was followed too, and gives the top where it's the harder step. A layer's loss counts from the intact layer, with any co-reactant apart. It's that of one of the better-held molecules, so a weaker one may go sooner, and the last ones later. A method that has no value for it is given r²SCAN+rVV10's in the fates. Those and the uptakes are a freshly dosed layer's, before any co-reactant. A star marks what is bound to the surface, and ·H a molecule or ligand that has taken up a hydrogen.", "rates": {"about": "Rates are by transition-state theory, from each named method's energies on r²SCAN+rVV10's structures, with a value for each temperature. The spread is the range of the methods' logarithms. rev-vdW-DF2 and optB88-vdW are close kin, so their agreement shows little. Gases are ideal, with their translation, rigid rotation, symmetry number and spin. Calculated vibrations are r²SCAN+rVV10's harmonic ones, of the whole molecule and of the surface's light atoms that it engages. A small imaginary one counts as real, and any under 50 cm⁻¹ is raised to that. Estimated vibrations come from a rule of ours, which turns a gas's rigid motions into soft vibrations and is fitted to calculated ones, so their prefactors are only typical ones. On 919 calculated states, most of them outside that fit, it misses the free energy's thermal part by 12% on average (about 13-fold in a rate at 280 °C), and by far more with bulky ligands, so it's shifted to match a like calculated state where there is one. For a bulky precursor that is bonded or reacting on an insulator's layer, that shift instead comes from fits of ours to how tightly its structure is held, made on about 4,000 calculated states. With each face left out in turn, they miss those states' thermal part by 5% on average (about threefold in a rate at 250 °C). They're less sure in the most crowded states, and at a top that is no saddle. On a conductor's layer the same fits are used, and are less sure, since they were made on insulators. They're corrected there by half of their mean miss on the clean face, for that precursor or else for others. Every site is taken to cover 0.2 nm², to match the calculated one, to ignore its neighbours and to trap each molecule that strikes it while it's empty. Desorption follows from that by detailed balance. “At once” marks a constant over kT/h, about 10¹³ s⁻¹, where this theory fails and no spread is given. A reaction's rate is how fast an unreacted site is converted for good, if that were its only reaction. A product can fall back until its by-product leaves, or until a further step uses it up, which is assumed to take a second. Only the time that a site spends unreacted is counted, so a rate can exceed that step's. A layer's group that leaves as a molecule counts as lost only once it's in the gas. An H atom that splits off an arriving molecule on a metal is assumed not to return. The rate includes the wait for a molecule, so it can't exceed the collisions, and methods that all reach that limit may still differ on the barrier. Tunnelling, other conformers and a weakly bound molecule's free gliding are left out, so the spread isn't the whole error. These are single steps on an ideal face, and not rates of growth.", "celsius": [150, 250, 350], "pressures_Pa": {"precursor": 10, "inhibitor": 100, "co-reactant": 100}}, "surfaces": {"Cu(111)": {"is": "bare Cu(111)", "work_function_eV": {"r²SCAN+rVV10": 4.93}}, "SiOCH": {"is": "methylated amorphous SiO₂ (a model of SiOCH), with 2.8 Si–CH₃ and 1.4 OH per nm²", "note": "This is one patch of 1.5 nm² of one glass, whose sites differ from each other and from other patches'. It has strained small rings, and hollows about 5 Å deep. Its methyls are all on top, where a real low-k film also has them inside, and often pores.", "slab's_band_edges_from_the_vacuum_eV": {"r²SCAN+rVV10": {"highest_filled": -7.73, "lowest_empty": -1.43}, "HSE06-D3(BJ)": {"highest_filled": -8.57, "lowest_empty": -1.24}}}}, "precursor_on_the_clean_surfaces": {"Cu(111)": {"cell": "0.88 nm², 64 atoms before the gas, 4×4 k-points and 510 eV", "whole_molecule": {"held_by": "no bond or hydrogen bond, going by distances", "shortest_distances_Å": {"its H to the face's Cu": 2.29}, "bader_charge_of_the_bound_molecule_e": -0.06, "binding_energy_eV": {"r²SCAN+rVV10": -1.11, "rev-vdW-DF2": -0.88, "optB88-vdW": -1.16, "spread": "0.28 eV (25%)"}, "vibrations": "calculated", "desorption": {"log10_prefactor_per_second_at_250_C": 16.8, "log10_rate_constant_per_second": {"r²SCAN+rVV10": [4.1, 6.6, 8.2], "rev-vdW-DF2": [6.8, 8.8, 10.0], "optB88-vdW": [3.6, 6.1, 7.8], "spread": [3.2, 2.7, 2.2]}}}, "fastest_reaction_by_r²SCAN+rVV10_at_250_C": {"equation": "Ru(EtCp)₂ → C₁₄H₁₇Ru* + H*, by C–H scission", "doubts": ["Some of these results are doubtful; see the notes after them."], "sort": "scission of one of its C–H bonds", "lengths_at_its_top_Å": {"C–H, parting": 1.61}, "bader_charge_of_the_gas's_atoms_at_its_end_e": -0.65, "barrier_eV": {"r²SCAN+rVV10": 1.07, "rev-vdW-DF2": 1.22, "optB88-vdW": 1.33, "spread": "0.26 eV (24%)"}, "top_eV": {"r²SCAN+rVV10": -0.04, "rev-vdW-DF2": 0.34, "optB88-vdW": 0.17, "spread": "0.38 eV"}, "reaction_energy_eV": {"r²SCAN+rVV10": -1.02, "rev-vdW-DF2": -0.47, "optB88-vdW": -0.62, "spread": "0.55 eV (54%)"}, "vibrations": "calculated and estimated", "log10_prefactor_per_second_at_250_C": 12.4, "notes_on_the_results": {"doubts": ["By r²SCAN+rVV10 at 250 °C its H could return within a second, so its rate holds only if that H is carried off.", "On its path the molecule comes near its periodic image, so the values include that contact."]}}, "log10_rate_of_the_fastest_reaction_per_site_per_second": {"r²SCAN+rVV10": [1.4, 1.3, 1.0], "rev-vdW-DF2": [-2.8, -2.4, -2.1], "optB88-vdW": [-1.5, -0.8, -0.7], "spread": [4.2, 3.7, 3.1]}, "other_reactions": [{"equation": "Ru(EtCp)₂ → Ru(EtCp)* + EtCp*", "doubts": ["Its top is the highest structure on the lowest way through all that DFT's search calculated, and may be no true saddle.", "Some of these results are doubtful; see the notes after them."], "r²SCAN+rVV10": {"top_eV": 0.21, "reaction_energy_eV": -0.8}, "notes_on_the_results": {"doubts": ["At 250 °C its product mostly falls back.", "On its path the molecule comes near its periodic image, so the values include that contact."]}}]}, "SiOCH": {"cell": "1.45 nm², 109 atoms before the gas, 1×1 k-points and 540 eV", "whole_molecule": {"held_by": "no bond or hydrogen bond, going by distances", "shortest_distances_Å": {"its C to the face's H": 2.1}, "bader_charge_of_the_bound_molecule_e": 0.03, "binding_energy_eV": {"r²SCAN+rVV10": -0.84, "rev-vdW-DF2": -0.77, "optB88-vdW": -1.1, "HSE06-D3(BJ)": -0.97, "ωB97M-V": -0.9, "spread": "0.33 eV (39%)"}, "vibrations": "calculated", "desorption": {"log10_prefactor_per_second_at_250_C": 17.3, "log10_rate_constant_per_second": {"r²SCAN+rVV10": [8.6, 10.3, 11.4], "rev-vdW-DF2": [9.3, 10.9, 11.9], "optB88-vdW": [5.5, 7.8, 9.3], "HSE06-D3(BJ)": [7.0, 9.0, 10.3], "ωB97M-V": [7.8, 9.6, 10.8], "spread": [3.8, 3.1, 2.6]}}}, "fastest_reaction_by_r²SCAN+rVV10_at_250_C": {"equation": "O–H* + Ru(EtCp)₂ → O–Ru(EtCp)* + EtCpH", "doubts": ["Some of these results are doubtful; see the notes after them."], "sort": "exchange of its EtCp with the face's O–H", "lengths_at_its_top_Å": {"O–H, parting": 1.24, "H–C, forming": 1.35, "Ru–O, forming": 2.17}, "barrier_eV": {"r²SCAN+rVV10": 2.02, "rev-vdW-DF2": 1.98, "optB88-vdW": 1.91, "HSE06-D3(BJ)": 2.21, "ωB97M-V": 2.35, "spread": "0.44 eV (22%)"}, "top_eV": {"r²SCAN+rVV10": 1.18, "rev-vdW-DF2": 1.2, "optB88-vdW": 0.81, "HSE06-D3(BJ)": 1.24, "ωB97M-V": 1.44, "spread": "0.63 eV (53%)"}, "reaction_energy_with_the_by_product_in_the_gas_eV": {"r²SCAN+rVV10": 1.98, "rev-vdW-DF2": 1.89, "optB88-vdW": 1.57, "HSE06-D3(BJ)": 1.96, "ωB97M-V": 2.02, "spread": "0.45 eV (23%)"}, "desorption_barrier_of_the_by_product_eV": {"r²SCAN+rVV10": 1.73, "rev-vdW-DF2": 1.62, "optB88-vdW": 1.71, "HSE06-D3(BJ)": 1.57, "ωB97M-V": 1.57, "spread": "0.16 eV (9%)"}, "vibrations": "calculated", "log10_prefactor_per_second_at_250_C": 12.2, "notes_on_the_results": {"doubts": ["A stretch of its way has no located saddle, and a higher one may lie there."]}}, "log10_rate_of_the_fastest_reaction_per_site_per_second": {"r²SCAN+rVV10": [-18.6, -14.5, -11.5], "rev-vdW-DF2": [-17.8, -13.6, -10.9], "optB88-vdW": [-13.9, -10.6, -8.3], "HSE06-D3(BJ)": [-18.7, -14.3, -11.4], "ωB97M-V": [-19.5, -15.1, -12.5], "spread": [5.6, 4.5, 4.2]}}}, "inhibitor_on_the_clean_surfaces": {"Cu(111)": {"cell": "0.88 nm², 64 atoms before the gas, 4×4 k-points and 510 eV", "whole_molecule": {"held_by": "1 bond between its S and the face's Cu", "shortest_distances_Å": {"its S to the face's Cu": 2.48}, "bader_charge_of_the_bound_molecule_e": 0.05, "binding_energy_eV": {"r²SCAN+rVV10": -0.84, "rev-vdW-DF2": -0.59, "optB88-vdW": -0.64, "spread": "0.25 eV (30%)"}, "vibrations": "calculated", "desorption": {"log10_prefactor_per_second_at_250_C": 15.8, "log10_rate_constant_per_second": {"r²SCAN+rVV10": [7.0, 8.7, 9.8], "rev-vdW-DF2": [10.0, 11.1, 11.9], "optB88-vdW": [9.4, 10.6, 11.4], "spread": [3.0, 2.4, 2.1]}}}, "fastest_reaction_by_r²SCAN+rVV10_at_250_C": {"equation": "thiophene → C₄H₃S* + H*, by C–H scission", "doubts": ["Some of these results are doubtful; see the notes after them."], "sort": "scission of one of its C–H bonds", "lengths_at_its_top_Å": {"C–H, parting": 1.62}, "bader_charge_of_the_gas's_atoms_at_its_end_e": -0.73, "barrier_eV": {"r²SCAN+rVV10": 1.25, "rev-vdW-DF2": 1.35, "optB88-vdW": 1.48, "spread": "0.23 eV (18%)"}, "top_eV": {"r²SCAN+rVV10": 0.41, "rev-vdW-DF2": 0.76, "optB88-vdW": 0.84, "spread": "0.43 eV (105%)"}, "reaction_energy_eV": {"r²SCAN+rVV10": -0.59, "rev-vdW-DF2": -0.13, "optB88-vdW": -0.09, "spread": "0.50 eV (85%)"}, "vibrations": "calculated", "log10_prefactor_per_second_at_250_C": 12.6, "notes_on_the_results": {"doubts": ["By r²SCAN+rVV10 at 250 °C its H could return within a second, so its rate holds only if that H is carried off.", "Its reaction energy is that of a lower form of the product, to which no way was calculated."]}}, "log10_rate_of_the_fastest_reaction_per_site_per_second": {"r²SCAN+rVV10": [-1.5, -1.2, -0.7], "rev-vdW-DF2": [-6.1, -4.6, -3.5], "optB88-vdW": [-7.1, -5.4, -4.2], "spread": [5.6, 4.2, 3.5]}, "other_reactions": [{"equation": "thiophene → C₄H₄S*, with its ring open", "r²SCAN+rVV10": {"top_eV": -0.26, "reaction_energy_eV": -0.92}, "notes_on_the_results": {"doubts": ["At 250 °C its product mostly falls back."]}}]}, "SiOCH": {"cell": "1.45 nm², 109 atoms before the gas, 1×1 k-points and 540 eV", "whole_molecule": {"held_by": "no bond or hydrogen bond, going by distances", "shortest_distances_Å": {"its C to the face's H": 2.64}, "bader_charge_of_the_bound_molecule_e": 0.03, "binding_energy_eV": {"r²SCAN+rVV10": -0.56, "rev-vdW-DF2": -0.51, "optB88-vdW": -0.72, "HSE06-D3(BJ)": -0.68, "ωB97M-V": -0.62, "spread": "0.21 eV (37%)"}, "vibrations": "calculated", "desorption": {"log10_prefactor_per_second_at_250_C": 15.8, "log10_rate_constant_per_second": {"r²SCAN+rVV10": [10.5, 11.6, 12.2], "rev-vdW-DF2": [11.0, 12.0, 12.6], "optB88-vdW": [8.5, 10.0, 10.9], "HSE06-D3(BJ)": [9.0, 10.3, 11.2], "ωB97M-V": [9.7, 10.9, 11.7], "spread": [2.5, 2.0, 1.7]}}}, "reactions": "None was found, of the sorts that are searched."}}, "inhibitor_layers": {"Cu(111)": {"form": "a layer of C₄H₃S from thiophene, held by C–Cu and S–Cu bonds (thiophene → C₄H₃S* + ½ H₂)", "molecules_in_the_cell": 7, "molecules_per_nm2": 4.7, "height_Å": 5.0, "bonds_to_the_face": {"C–Cu": {"for_each_molecule": 2.0, "mean_Å": 2.07}, "S–Cu": {"for_each_molecule": 0.4, "mean_Å": 2.66}}, "share_of_the_face_hidden_from_above": 0.95, "widest_opening_from_above_Å": 0.8, "widest_opening_with_one_missing_Å": 2.0, "energy_of_adding_the_first_eV": {"r²SCAN+rVV10": -0.26, "rev-vdW-DF2": 0.07, "optB88-vdW": 0.07, "spread": "0.33 eV (127%)"}, "loss_by_H₂": {"equation": "C₄H₃S* + H₂ → thiophene + H*", "doubts": ["Some of these results are doubtful; see the notes after them."], "top_eV": {"r²SCAN+rVV10": 0.98, "rev-vdW-DF2": 1.08, "optB88-vdW": 1.18, "spread": "0.20 eV (20%)"}, "reaction_energy_with_the_by_product_in_the_gas_eV": {"r²SCAN+rVV10": 0.0, "rev-vdW-DF2": -0.08, "optB88-vdW": 0.02, "spread": "0.10 eV"}, "the_same_with_the_product_settled_to_a_lower_form_which_the_rates_do_not_use_eV": {"r²SCAN+rVV10": -0.16, "rev-vdW-DF2": -0.21, "optB88-vdW": -0.1, "spread": "0.11 eV (69%)"}, "vibrations": "calculated", "log10_rate_per_molecule_per_second": {"r²SCAN+rVV10": [-7.8, -5.6, -4.2], "rev-vdW-DF2": [-9.0, -6.6, -5.0], "optB88-vdW": [-10.2, -7.5, -5.7], "spread": [2.4, 1.9, 1.5]}, "notes_on_the_results": {"doubts": ["The layer is crowded, in that its weakest molecule gains 0.3 eV less than a lone one in r²SCAN+rVV10. Any one molecule's loss can relieve that, so a fast loss may only thin the layer."]}}, "notes_on_the_results": {"doubts": ["At 200 °C, with the inhibitor at 100 Pa and what it gives off at 0.1 Pa, this layer's free energy is about 1.5 eV a cell above that of the clean face, by r²SCAN+rVV10 and a lone molecule's thermal terms. So it would fill only with more of the inhibitor, or less of that gas."]}}, "SiOCH": {"no_layer": "No layer was built, since by r²SCAN+rVV10 the whole molecule leaves within a second even at 100 °C, and no reaction that was found would leave a lasting product within an hour at 1 kPa and up to 400 °C."}}, "precursor_on_a_full_layer": {"Cu(111)": {"note": "These take the layer as given, though r²SCAN+rVV10 doesn't show it to stay at 250 or 350 °C.", "cell": "1.48 nm², with 164 atoms in the slab and its layer, 2×2 k-points and a cutoff of 510 eV", "not_searched": ["The products of scission of its Ru–EtCp bond didn't keep their bonds as DFT relaxed them.", "The products of an attack at the S that anchors the inhibitor, with a ligand going to the face's Cu didn't keep their bonds as DFT relaxed them."], "whole_molecule": {"held_by": "no bond or hydrogen bond, going by distances", "shortest_distances_Å": {"its Ru to an inhibitor's H": 2.91}, "height_of_its_Ru_above_the_undisturbed_layer's_highest_heavy_atom_Å": 3.0, "bader_charge_of_the_bound_molecule_e": 0.0, "binding_energy_eV": {"r²SCAN+rVV10": -0.84, "rev-vdW-DF2": -0.66, "optB88-vdW": -0.91, "spread": "0.25 eV (30%)"}, "vibrations": "estimated", "desorption": {"log10_prefactor_per_second_at_250_C": 18.2, "log10_rate_constant_per_second": {"r²SCAN+rVV10": [9.6, 11.3, 12.4], "rev-vdW-DF2": [11.7, 13.0, "at once"], "optB88-vdW": [8.7, 10.5, 11.7], "spread": [3.0, 2.5, null]}}}, "fastest_reaction_by_r²SCAN+rVV10_at_250_C": {"equation": "Ru(EtCp)₂ → C₁₄H₁₇Ru* + H*, by C–H scission", "doubts": ["Its way in between the inhibitors wasn't followed all the way from the gas, and may have a higher point.", "Some of these results are doubtful; see the notes after them."], "sort": "scission of one of its C–H bonds", "lengths_at_its_top_Å": {"C–H, parting": 1.87}, "barrier_eV": {"r²SCAN+rVV10": 2.94, "rev-vdW-DF2": 2.94, "optB88-vdW": 3.0, "spread": "0.06 eV (2%)"}, "top_eV": {"r²SCAN+rVV10": 2.11, "rev-vdW-DF2": 2.28, "optB88-vdW": 2.08, "spread": "0.20 eV (9%)"}, "reaction_energy_eV": {"r²SCAN+rVV10": 1.26, "rev-vdW-DF2": 1.48, "optB88-vdW": 1.25, "spread": "0.23 eV (18%)"}, "vibrations": "estimated", "log10_prefactor_per_second_at_250_C": 12.7, "notes_on_the_results": {"doubts": ["By r²SCAN+rVV10 at 250 °C its H could return within a second, so its rate holds only if that H is carried off.", "Its saddle wasn't followed down to the reactants and the products.", "The search moved inhibitors by up to 1.7 Å across the face, and the energies include that. No barrier to those moves was calculated, so the layer may block more than this shows."]}}, "log10_rate_of_the_fastest_reaction_per_site_per_second": {"r²SCAN+rVV10": [-25.7, -21.1, -17.9], "rev-vdW-DF2": [-27.7, -22.7, -19.3], "optB88-vdW": [-25.3, -20.8, -17.7], "spread": [2.4, 1.9, 1.6]}}}, "precursor_on_a_layer_with_one_molecule_missing": {"Cu(111)": {"note": "These take the layer as given, though r²SCAN+rVV10 doesn't show it to stay at 250 or 350 °C.", "cell": "1.48 nm², with 156 atoms in the slab and its layer, 2×2 k-points and a cutoff of 510 eV", "not_searched": ["The products of scission of its Ru–EtCp bond didn't keep their bonds as DFT relaxed them.", "The products of an attack at the S that anchors the inhibitor, with a ligand going to the face's Cu didn't keep their bonds as DFT relaxed them."], "whole_molecule": {"held_by": "no bond or hydrogen bond, going by distances", "shortest_distances_Å": {"its Ru to an inhibitor's H": 2.95}, "height_of_its_Ru_above_the_undisturbed_layer's_highest_heavy_atom_Å": 2.4, "bader_charge_of_the_bound_molecule_e": 0.0, "binding_energy_eV": {"r²SCAN+rVV10": -0.95, "rev-vdW-DF2": -0.82, "optB88-vdW": -1.11, "spread": "0.29 eV (31%)"}, "vibrations": "estimated", "desorption": {"log10_prefactor_per_second_at_250_C": 18.2, "log10_rate_constant_per_second": {"r²SCAN+rVV10": [8.2, 10.2, 11.4], "rev-vdW-DF2": [9.8, 11.4, 12.5], "optB88-vdW": [6.3, 8.6, 10.1], "spread": [3.5, 2.8, 2.4]}}}, "fastest_reaction_by_r²SCAN+rVV10_at_250_C": {"equation": "Ru(EtCp)₂ → C₁₄H₁₇Ru* + H*, by C–H scission", "doubts": ["Some of these results are doubtful; see the notes after them."], "sort": "scission of one of its C–H bonds", "lengths_at_its_top_Å": {"C–H, parting": 1.72}, "barrier_eV": {"r²SCAN+rVV10": 1.92, "rev-vdW-DF2": 1.98, "optB88-vdW": 2.07, "spread": "0.15 eV (8%)"}, "top_eV": {"r²SCAN+rVV10": 0.96, "rev-vdW-DF2": 1.16, "optB88-vdW": 0.96, "spread": "0.20 eV (21%)"}, "reaction_energy_eV": {"r²SCAN+rVV10": 0.06, "rev-vdW-DF2": 0.44, "optB88-vdW": 0.27, "spread": "0.38 eV"}, "vibrations": "estimated", "log10_prefactor_per_second_at_250_C": 13.0, "notes_on_the_results": {"doubts": ["By r²SCAN+rVV10 at 250 °C its H could return within a second, so its rate holds only if that H is carried off."]}}, "log10_rate_of_the_fastest_reaction_per_site_per_second": {"r²SCAN+rVV10": [-11.8, -9.8, -8.4], "rev-vdW-DF2": [-14.1, -11.7, -10.0], "optB88-vdW": [-11.7, -9.8, -8.4], "spread": [2.4, 1.9, 1.6]}}}, "comparison": {"about": "These are calculated steps on ideal slabs, and no forecast of whether or where a film grows, even where the methods agree. A rule that we built on such steps called 22 of 50 published cases of selective deposition rightly (44%), where always saying “no selectivity” gets 25. What follows comes from the same states as the rates above. The precursor's uptake is how often an empty site gains it for at least a second. Where the bound molecule stays that long, every collision is assumed to count, less any that a calculated saddle before that state turns back. Otherwise it's the collisions times the chance of its likeliest reaction that leaves its central atom there. It has a range where a product can fall back or carry that atom off, or where the whole molecule, if it ignored its neighbours, would fill most sites but leaves within a second, as the further step that uses that state up takes a second or no time. Where r²SCAN+rVV10 has a by-product leave within that second, its calculated exit is the further step, and gives no range. By our own criterion the inhibitor stays where a lone molecule takes the layer's form within 100 s at 100 Pa, and then can't return to the gas within a second. A form that loses an H to a metal, or an acidic one to a bare metallic nitride's N or a metal's adsorbed O (whose hop to the metal is assumed), stays instead unless it's over 0.2 eV uphill in free energy, with that H adsorbed or gone as H₂ at 0.1 Pa, and always where we lack the H's energy. The layer is then taken to be complete, unless heat removes one of its molecules, or takes one over the top of a scission on a metal (other than a β hydrogen's), within a second, which may only thin it, and the precursor then has no rate. Nor has it where a form that wouldn't last crosses such a top, or loses one of two fragments other than H, sooner than it returns to the gas. Otherwise, where no form stays the surface is taken to be clean, though a few molecules may still break there, and where only another form does, whose layer wasn't calculated, the precursor has no rate. A layer is full by our own cut-off on what a further molecule gains, and a missing molecule's site is as it was before the inhibitor came. Further bonds, cross-links and reactions of a molecule's leftover ligands are left out, and only a few sorts of loss were searched. A form that has given off a by-product is assumed not to return, though on a hydroxylated oxide it might, by taking a neighbouring OH's proton.", "the_inhibitor's_fate": {"Cu(111)": {"note": "These leave out its decomposition, which has no calculated rate.", "r²SCAN+rVV10": ["stays only if its by-product can't return", "doesn't stay", "doesn't stay"], "rev-vdW-DF2": ["doesn't stay", "doesn't stay", "doesn't stay"], "optB88-vdW": ["doesn't stay", "doesn't stay", "doesn't stay"]}, "SiOCH": {"r²SCAN+rVV10": ["doesn't stay", "doesn't stay", "doesn't stay"], "rev-vdW-DF2": ["doesn't stay", "doesn't stay", "doesn't stay"], "optB88-vdW": ["doesn't stay", "doesn't stay", "doesn't stay"], "HSE06-D3(BJ)": ["doesn't stay", "doesn't stay", "doesn't stay"], "ωB97M-V": ["doesn't stay", "doesn't stay", "doesn't stay"]}}, "log10_of_the_precursor's_uptake_on_Cu(111)_over_that_on_SiOCH": {"without the inhibitor": {"r²SCAN+rVV10": ["16.4 to 22.8", 15.8, 12.6], "rev-vdW-DF2": ["12.1 to 15.0", 11.2, 8.9], "optB88-vdW": ["9.4 to 18.1", 9.8, 7.6], "spread": [7.8, 6.0, 5.0]}}, "at_250_C": {"the inhibitor": "By r²SCAN+rVV10, on Cu(111) the inhibitor doesn't stay, and on SiOCH it doesn't stay.", "without the inhibitor": "By r²SCAN+rVV10, on Cu(111) the precursor is taken up by reacting (Ru(EtCp)₂ → C₁₄H₁₇Ru* + H*, by C–H scission), at about 10^1 s⁻¹. On Cu(111) that holds only if the H that it loses doesn't return. On SiOCH the precursor is taken up by reacting (O–H* + Ru(EtCp)₂ → O–Ru(EtCp)* + EtCpH), at under 10^-10 s⁻¹. On SiOCH part of that reaction's way has no calculated top, so the rate may be too high. Its calculated uptake is at least tenfold faster on Cu(111) by all 3 methods."}}, "run_times": {"about": "Measured hours of all the calculations that this pair draws on, most of which other records share. A card is a GPU.", "programs": ["dft", "dft", "PET-MAD-S 1.6.0", "simple-dftd3 1.7"], "r²SCAN+rVV10": {"core_hours": 1323.14, "card_hours": 0.04}, "rev-vdW-DF2": {"core_hours": 118.99}, "optB88-vdW": {"core_hours": 119.72}, "HSE06-D3(BJ)": {"core_hours": 1.69, "card_hours": 0.03}, "ωB97M-V": {"core_hours": 5.03, "card_hours": 0.09}, "searches, and other runs": {"core_hours": 442.41, "card_hours": 0.15}}}